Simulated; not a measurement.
{"formula": "Li5NiCl8", "space_group": "Cmmm", "property": "refractive index and optical absorption", "method": {"name": "r²SCAN+U by independent particles, moved to HSE06's gap, without excitons, local fields, phonons or spin–orbit coupling", "program": "dft", "known_error": "We have no test on magnets, and in our tests on 54 other crystals with direct gaps over 1.2 eV, it missed the refractive index measured below the gap by 3% on average."}, "notes": ["HSE06 can hold up moments and open a false gap in a compound that is really a metal, as many with one d electron or a mixed valence are.", "The onsets share the error of HSE06's gap. In our tests on 44 magnetic insulators of 3d metals, HSE06 missed the measured gap, mostly an edge of absorption, by 0.7 eV on average, and was usually too wide.", "Coordinates of k are in the reciprocal axes of the conventional cell.", "The remaining notes are on the crystal's structure and ground state.", "In our tests on five chlorides and bromides, the gap in r²SCAN with a U was up to 1.5 eV too narrow.", "r²SCAN+U can choose the wrong magnetic order, or give one to a crystal that really has none."], "caution": "Some of these results are doubtful; see the notes after them.", "values": {"refractive_index_at_long_wavelengths": 1.99, "electronic_permittivity": 3.96, "refractive_index_at_589_nm": 1.43, "refractive_index_at_589_nm_by_polarisation": {"along a": 1.35, "along b": 1.52, "along c": 1.58}, "birefringence_at_long_wavelengths": 0.265, "birefringence_at_589_nm": 0.232, "abbe_number": null, "onset_of_direct_absorption_at_1_per_μm_eV": 1.69, "onset_above_band_gap_eV": 0.38, "onset_of_direct_absorption_at_10_per_μm_eV": 1.82, "direct_absorption_at_589_nm_per_μm": 18, "efficiency_of_an_ideal_solar_cell_0.5_μm_thick_by_direct_absorption_percent": 25.7}, "structure": {"cell": {"a": 7.105, "b": 10.439, "c": 7.078}, "sites": [["Li", "2a", 0, 0, 0], ["Li", "8m", 0.25, 0.25, 0.2448], ["Ni", "2d", 0, 0, 0.5], ["Cl", "4i", 0, 0.2504, 0], ["Cl", "4j", 0, 0.2362, 0.5], ["Cl", "8o", 0.2256, 0, 0.2731]], "relaxed_in": "r²SCAN+U (U = 2.4 eV on Ni)", "starting_structure": "a calculated one, made by putting other elements into a structure from the Materials Project or the Crystallography Open Database and relaxing it with the learned potential PET-OMat"}, "ground_state": {"method": "r²SCAN+U", "program": "dft", "energy_above_hull_meV_per_atom": 46, "magnetic_order": "ferromagnetic", "kind_of_order_is_decided_in_this_method": false}, "notes_on_the_results": {"notes": ["Every transition is moved up by 0.96 eV, which makes the least direct gap 1.32 eV, as in HSE06. That is also its band gap, to within 0.02 eV.", "The transition across r²SCAN+U's least direct gap, at a point near k = (0.44, 0, 0.5), is forbidden or nearly so: its Kane energy 2|p|²/m is under 0.01 eV. No transition at that point up to 3.0 eV higher has a mean Kane energy of 1 eV.", "Direct absorption that is under 1 per μm, but can still matter in a thick piece, begins at the least direct gap of 1.32 eV.", "Some polarisation reaches 1 per μm at 1.46 eV, and at 1.74 eV all of them do, a spread of 0.27 eV. By axis, it is first reached at 1.64 eV along a, 1.46 eV along b and 1.74 eV along c. In between, the strongest absorption falls back to 0.71 per μm, at 1.61 eV.", "Up to 8 eV, the mean ε₂, smoothed by 0.1 eV, has peaks of 4.3 at 1.9 eV, 2.2 at 4.3 eV, 0.83 at 6.0 eV and 0.83 at 6.4 eV.", "Light of 589 nm lies above the direct gap, so the index there is the real part of a complex one, which we haven't tested and which can change fast with the wavelength. The mean index doesn't rise from 656 nm to 486, where it is 2.57 and 1.67, so it has no Abbe number.", "Sunlight (AM1.5G) offers 35.7 mA/cm² above the band gap of 1.31 eV, of which a film 500 nm thick on a mirror, with no reflection at its front, absorbs 27.8. With only the radiative loss of a perfect absorber with that gap, a film's efficiency would be 25.7%. That is as uncertain as the absorption near the edge.", "The shift exceeds the gap that it corrects, so the strength of the absorption near the edge is uncertain. Where that absorption is strong, the index is uncertain too, even at long wavelengths. In a magnet one shift for all transitions is crude, and those within an ion's own shell, which colour many such crystals, are missing.", "The remaining notes are on the crystal's structure and ground state.", "The magnetic order is undecided, since the lowest states are too close to rank with confidence."]}, "run_times": {"this_property": ["HSE06 single point with band energies (14 atoms, 36 k-points, bands at 5 k-points, spin-polarised): 35 s on 16 vCPUs (Intel Xeon).", "r²SCAN+U single point with independent-particle optics (14 atoms, 144 k-points, 36-point k-mesh for the optics, 102 bands, k·p interpolation between the k-points, spin-polarised): 44 s on 16 vCPUs (Intel Xeon).", "r²SCAN+U single point with independent-particle optics (14 atoms, 144 k-points, 1 k-point for the optics, 23 empty bands, spin-polarised): 45 s on 16 vCPUs (Intel Xeon).", "Together these used 33 vCPU-minutes."]}}